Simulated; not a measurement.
{"property": "hyperfine couplings of a paramagnetic defect, as ESR and ENDOR would see them", "host": "bixbyite Y₂O₃", "formula": "Y2O3", "defect": "a vacancy of O next to a vacancy of Y", "symbol": "v_O–v_Y", "charge": 0, "spin_S": "1/2", "lies_on": "site 2 of Y's 2 kinds (6 O at a mean 2.28 Å in the crystal)", "method": "Every coupling is calculated by DFT, and not measured, in the plane-wave PAW program VASP 6.6.1 (a patched build), with the tensors as in Szász, Hornos, Marsman and Gali (Phys. Rev. B 88, 075202). Each is under its method's name: the screened hybrid HSE06; DD-PBE0, an unscreened hybrid with a share of 1/ε∞ = 0.267 of exact exchange (with ε∞ from r²SCAN in our DFT code); the meta-GGA r²SCAN; or the GGA PBEsol. With less exact exchange a trapped carrier tends to spread further. The cell has 160 sites, on r²SCAN's lattice from our DFT code, with the Γ point alone, a cutoff of 400 eV and the PAW files O and Y_sv. The starting structure and the spin came from an earlier search over sites, shapes and spins, in r²SCAN and HSE06 in our DFT code. HSE06 relaxed it at that spin, aiming at forces under 0.05 eV/Å. Each method was then made self-consistent at that one structure and spin, from HSE06's orbitals. The contact term includes VASP's perturbative term for the core's polarisation at O, which VASP finds with a GGA's potential in every method. It leaves out the frozen core's polarisation at Y. The calculation is scalar-relativistic, with no spin–orbit coupling, and so has no g shift and no orbital term. It has no vibrations either. Nuclear spins, moments and abundances are from EasySpin's table, after Stone (IAEA INDC(NDS)-0658 and 0650).", "lab_check": "For nuclei other than transition-metal guests' own, the method passed its check against 73 measured couplings of 45 centres: HSE06's median error in a coupling's size was 7%, with 65 within 30%. DD-PBE0's was 7%, r²SCAN's 10% and PBEsol's 19%. HSE06's median error in 16 measured quadrupole couplings' sizes was 8%, and 58 of 71 centres had the point group of their source's model. Signs weren't checked, and many of the measured values were read from abstracts or from others' tables. Another 8 measured centres have no finished calculation.", "known_error": "In tests in HSE06 on a few centres, the largest coupling of the atom with the most spin changed by up to 7% in a cell twice as large (5 centres, in SiC, AlN, Si₃N₄ and HfO₂), by up to 3% with a higher cutoff and finer grids (9 centres), and by under 1% when relaxed further (10). In the first two of those tests, weaker couplings changed by up to 11% and 6%. All of those were at the Γ point. For five more centres in smaller cells of InGaZnO₄, In₂O₃ and ZnO, three of them at a mean-value point, the higher cutoff and finer grids changed none by over 4%. In narrower gaps the spin reaches further, and the errors are larger: for Se⁺ in Si, in PBEsol, 512 sites on a mesh changed the nearest Si's coupling by about 20%, and a weaker one by over a factor of two. Each PAW file was tested on a few small radicals or free ions, against all-electron X2C in PySCF in the same functional, with the coupling's operator by our own code. Each isotope below has VASP's error in a for the worst test with s-like spin, and for the worst with pure p or d spin, whose a comes from polarisation alone, where there was such a test. Those errors are percentages of the all-electron HSE06 value, and a positive one lies on the side away from zero. With p or d spin, much of r²SCAN's and PBEsol's difference from HSE06 in a is this error in the core's treatment, so b and the atoms' spins compare the functionals more fairly. The field gradients weren't tested in that way. Quadrupole couplings of B, Zn, Ga, Ge and In may be somewhat off. Searching 61 defects again, with three times the random moves, found a lower state at 7 of their 183 stable charges (4%).", "definitions": "Couplings are for H = S·A·I, with the state's whole spin S, and include the sign of the isotope's magnetic moment. The isotropic part a is the contact term. The axial part b is half of the dipolar principal value of largest size, so an axial tensor has a + 2b along its axis and a − b across it. At g = 2, 28.0 MHz splits a line by 1 mT. Vzz is the electric field gradient's principal value of largest size, and η is |Vxx − Vyy|/|Vzz|. In the methods other than HSE06, b and Vzz are from the principal values whose axes lie nearest to HSE06's. An atom's spin is the net spin, in electrons, of all the space that is nearer to it than to any other atom, so a vacancy's is shared among its neighbours. The parts by angular momentum are those within its PAW sphere, which misses much of a diffuse orbital and can take in some of a neighbour's. Places are in Å from the defect's middle. They and the axes are in the Cartesian frame of the primitive cell below. A small v is a vacancy.", "notes": ["In the search this charge was never the lowest, at any Fermi level in the gap, so it would be seen only out of equilibrium, as after light or irradiation."], "structure_in_HSE06": {"in_words": "A 4-fold site of O is empty. A 6-fold site of Y is empty. The two empty sites are 2.25 Å apart.", "atoms_as_element_x_y_z_spin": ["O -1.65 -1.83 0.91 0.02", "Y -0.62 2.22 2.30 0.00", "Y 2.32 -0.32 2.34 0.00", "Y 1.89 2.17 -0.60 0.00", "O 1.16 0.85 -2.10 0.00", "O -2.21 -1.94 -2.22 0.89", "O 1.01 -2.42 -1.80 0.02", "O -2.05 1.30 -1.80 0.02", "O 0.88 1.01 3.49 0.00", "O 3.25 0.97 0.74 0.00", "O 0.94 3.34 1.13 0.00"]}, "spin_on_all_atoms_by_element": {"HSE06": {"O": 1.02, "Y": -0.03}, "DD-PBE0": {"O": 1.02, "Y": -0.02}, "r²SCAN": {"O": 1.03, "Y": -0.03}, "PBEsol": {"O": 1.02, "Y": -0.02}}, "isotopes": {"¹⁷O": {"I": "5/2", "γ/2π_MHz/T": -5.774, "Q_barn": -0.0256, "natural_abundance_percent": 0.038, "tests_on_radicals": {"with s-like spin": {"all_electron_a_in_HSE06_MHz": -275, "VASP's_error_percent": {"HSE06": 3, "r²SCAN": 15, "PBEsol": 6}}, "with pure p spin": {"all_electron_a_in_HSE06_MHz": -58.8, "VASP's_error_percent": {"HSE06": 5, "r²SCAN": 69, "PBEsol": 19}}, "VASP's_error_in_b_in_HSE06_percent": 2}}, "⁸⁹Y": {"I": "1/2", "γ/2π_MHz/T": -2.095, "natural_abundance_percent": 100.0, "tests_on_radicals": {"with pure d spin": "none", "with s-like spin": {"all_electron_a_in_HSE06_MHz": -782, "VASP's_error_percent": {"HSE06": 3, "r²SCAN": 4, "PBEsol": 3}}, "VASP's_error_in_b_in_HSE06_percent": 8}}}, "about_the_shells": "No symmetry was imposed on the runs. The approximate point group has those of the crystal's operations that keep the nearby atoms within 0.07 Å (0.2 Å in a flexible network, if its bonds match), and the main spins and their couplings within 15%, in HSE06 or on a mesh if one was run. Spins and tensors are averaged over it, since the supercell and its k-point often have less symmetry than the defect. Where they split like nuclei by more than that, the group found is too low. A shell is the nuclei of one element that lie about as far from the defect's middle and whose principal values match within about 5% of the largest, by symmetry or by chance. Its values are their mean, and its place, neighbours and axis are those of one of them. Only the defect's own atoms, those with the most spin and the most strongly coupled are given, and none that lies nearly as close to the defect's image in the next cell. The values are for one frozen structure, whose spin can be gathered on fewer atoms than ESR finds. A real centre that hops or tunnels between like distortions shows their average, and one on another of the host's sites may differ.", "approximate_point_group": "C1", "shells": [{"nucleus": "¹⁷O", "count": 1, "role": "the one with the most spin in HSE06", "place_Å": "-2.21 -1.94 -2.22", "neighbours": "3 Y at 2.28 to 2.39 Å", "spin_on_each_atom": {"HSE06": 0.888, "DD-PBE0": 0.899, "r²SCAN": 0.79, "PBEsol": 0.63}, "spin_in_its_sphere_in_HSE06": {"s": 0.012, "p": 0.693}, "isotropic_a_MHz": {"HSE06": -42.4, "DD-PBE0": -43.7, "r²SCAN": -87.7, "PBEsol": -21.0}, "core's_part_of_a_in_HSE06_MHz": 109, "axial_b_MHz": {"HSE06": -128, "DD-PBE0": -129, "r²SCAN": -116, "PBEsol": -89.9}, "principal_values_in_HSE06_MHz": [-298, 86.0, 84.6], "axis_of_b_in_HSE06": "0.64 0.51 0.58", "quadrupole_coupling_eQVzz/h_MHz": {"HSE06": -15.4, "DD-PBE0": -15.6, "r²SCAN": -13.6, "PBEsol": -10.1}, "η_in_HSE06": 0.04}, {"nucleus": "¹⁷O", "count": 1, "place_Å": "-4.28 -1.83 -4.12", "from_the_nearest_atom_with_the_most_spin_Å": 2.81, "neighbours": "4 Y at 2.28 to 2.32 Å", "spin_on_each_atom": {"HSE06": 0.059, "DD-PBE0": 0.055, "r²SCAN": 0.083, "PBEsol": 0.103}, "spin_in_its_sphere_in_HSE06": {"s": 0.002, "p": 0.055}, "isotropic_a_MHz": {"HSE06": -13.5, "DD-PBE0": -13.4, "r²SCAN": -17.8, "PBEsol": -10.4}, "core's_part_of_a_in_HSE06_MHz": 8.86, "axial_b_MHz": {"HSE06": -10.5, "DD-PBE0": -9.95, "r²SCAN": -14.0, "PBEsol": -15.9}, "principal_values_in_HSE06_MHz": [-34.5, -3.03, -2.93], "axis_of_b_in_HSE06": "0.72 -0.23 0.65", "quadrupole_coupling_eQVzz/h_MHz": {"HSE06": 0.94, "DD-PBE0": 0.92, "r²SCAN": 1.19, "PBEsol": 1.21}, "η_in_HSE06": 0.74}, {"nucleus": "¹⁷O", "count": 1, "place_Å": "-1.65 -1.83 0.91", "from_the_nearest_atom_with_the_most_spin_Å": 3.18, "neighbours": "3 Y at 2.18 to 2.21 Å", "spin_on_each_atom": {"HSE06": 0.024, "DD-PBE0": 0.021, "r²SCAN": 0.047, "PBEsol": 0.075}, "spin_in_its_sphere_in_HSE06": {"s": 0.001, "p": 0.023}, "isotropic_a_MHz": {"HSE06": -4.5, "DD-PBE0": -4.35, "r²SCAN": -7.83, "PBEsol": -4.76}, "core's_part_of_a_in_HSE06_MHz": 3.61, "axial_b_MHz": {"HSE06": -4.3, "DD-PBE0": -3.93, "r²SCAN": -7.63, "PBEsol": -11.0}, "principal_values_in_HSE06_MHz": [-13.1, -0.31, -0.09], "axis_of_b_in_HSE06": "-0.10 -0.31 0.94", "quadrupole_coupling_eQVzz/h_MHz": {"HSE06": -0.76, "DD-PBE0": -0.75, "r²SCAN": -1.02, "PBEsol": -1.2}, "η_in_HSE06": 0.4}, {"nucleus": "¹⁷O", "count": 1, "place_Å": "1.01 -2.42 -1.80", "from_the_nearest_atom_with_the_most_spin_Å": 3.28, "neighbours": "3 Y at 2.12 to 2.22 Å", "spin_on_each_atom": {"HSE06": 0.02, "DD-PBE0": 0.018, "r²SCAN": 0.04, "PBEsol": 0.069}, "spin_in_its_sphere_in_HSE06": {"p": 0.018}, "isotropic_a_MHz": {"HSE06": -2.75, "DD-PBE0": -2.61, "r²SCAN": -5.71, "PBEsol": -3.51}, "core's_part_of_a_in_HSE06_MHz": 2.92, "axial_b_MHz": {"HSE06": -3.46, "DD-PBE0": -3.15, "r²SCAN": -6.44, "PBEsol": -10.0}, "principal_values_in_HSE06_MHz": [-9.66, 0.82, 0.59], "axis_of_b_in_HSE06": "0.79 -0.53 -0.31", "quadrupole_coupling_eQVzz/h_MHz": {"HSE06": -1.39, "DD-PBE0": -1.39, "r²SCAN": -1.82, "PBEsol": -2.01}, "η_in_HSE06": 0.93}, {"nucleus": "¹⁷O", "count": 1, "place_Å": "-2.05 1.30 -1.80", "from_the_nearest_atom_with_the_most_spin_Å": 3.27, "neighbours": "3 Y at 2.14 to 2.19 Å", "spin_on_each_atom": {"HSE06": 0.017, "DD-PBE0": 0.016, "r²SCAN": 0.033, "PBEsol": 0.056}, "spin_in_its_sphere_in_HSE06": {"p": 0.016}, "isotropic_a_MHz": {"HSE06": -2.73, "DD-PBE0": -2.61, "r²SCAN": -5.03, "PBEsol": -3.19}, "core's_part_of_a_in_HSE06_MHz": 2.58, "axial_b_MHz": {"HSE06": -3.15, "DD-PBE0": -2.9, "r²SCAN": -5.37, "PBEsol": -8.08}, "principal_values_in_HSE06_MHz": [-9.03, 0.51, 0.32], "axis_of_b_in_HSE06": "-0.29 0.93 -0.22", "quadrupole_coupling_eQVzz/h_MHz": {"HSE06": -1.4, "DD-PBE0": -1.4, "r²SCAN": -1.81, "PBEsol": -1.93}, "η_in_HSE06": 0.78}, {"nucleus": "⁸⁹Y", "count": 1, "place_Å": "-3.16 -0.06 -3.11", "from_the_nearest_atom_with_the_most_spin_Å": 2.28, "neighbours": "6 O at 2.19 to 2.32 Å", "spin_on_each_atom": {"HSE06": -0.01, "DD-PBE0": -0.01, "r²SCAN": -0.012, "PBEsol": -0.011}, "spin_in_its_sphere_in_HSE06": {"s": -0.002, "p": -0.006, "d": -0.011, "f": 0.001}, "isotropic_a_MHz": {"HSE06": 7.58, "DD-PBE0": 7.62, "r²SCAN": 8.02, "PBEsol": 6.25}, "axial_b_MHz": {"HSE06": 0.19, "DD-PBE0": 0.2, "r²SCAN": 0.2, "PBEsol": 0.09}, "principal_values_in_HSE06_MHz": [7.96, 7.47, 7.32], "axis_of_b_in_HSE06": "0.61 -0.47 0.63"}, {"nucleus": "⁸⁹Y", "count": 1, "place_Å": "-2.80 -3.23 -0.35", "from_the_nearest_atom_with_the_most_spin_Å": 2.34, "neighbours": "6 O at 2.21 to 2.36 Å", "spin_on_each_atom": {"HSE06": -0.007, "DD-PBE0": -0.007, "r²SCAN": -0.009, "PBEsol": -0.008}, "spin_in_its_sphere_in_HSE06": {"s": -0.001, "p": -0.004, "d": -0.009, "f": 0.001}, "isotropic_a_MHz": {"HSE06": 6.26, "DD-PBE0": 6.25, "r²SCAN": 6.85, "PBEsol": 5.55}, "axial_b_MHz": {"HSE06": 0.17, "DD-PBE0": 0.18, "r²SCAN": 0.18, "PBEsol": 0.08}, "principal_values_in_HSE06_MHz": [6.6, 6.2, 5.99], "axis_of_b_in_HSE06": "-0.01 -0.71 0.71"}, {"nucleus": "⁸⁹Y", "count": 1, "place_Å": "-0.43 -3.25 -3.11", "from_the_nearest_atom_with_the_most_spin_Å": 2.39, "neighbours": "6 O at 2.12 to 2.39 Å", "spin_on_each_atom": {"HSE06": -0.006, "DD-PBE0": -0.006, "r²SCAN": -0.008, "PBEsol": -0.008}, "spin_in_its_sphere_in_HSE06": {"s": -0.001, "p": -0.004, "d": -0.007}, "isotropic_a_MHz": {"HSE06": 5.22, "DD-PBE0": 5.23, "r²SCAN": 5.72, "PBEsol": 4.59}, "axial_b_MHz": {"HSE06": 0.26, "DD-PBE0": 0.27, "r²SCAN": 0.29, "PBEsol": 0.15}, "principal_values_in_HSE06_MHz": [5.73, 5.07, 4.85], "axis_of_b_in_HSE06": "-0.59 0.71 0.38"}], "agreement_between_methods": {"about": "Each is against HSE06. The overlap is 1 − Σ|s − s′|/Σ(|s| + |s′|) over all atoms, and is 1 where their spins are the same. The counts and the mean are over the shells above that have a principal value of 5 MHz or more in HSE06, and the mean is of the changes' sizes, in the principal value whose axis lies nearest to that of HSE06's largest. DD-PBE0 has nearly HSE06's share of exact exchange in this host, so their agreement is little test.", "DD-PBE0": {"overlap_of_the_atoms'_spins": 0.99, "shells_with_the_same_sign_of_a": "8 of 8", "same_strongest_shell": true, "mean_change_in_the_largest_principal_value_percent": 3}, "r²SCAN": {"overlap_of_the_atoms'_spins": 0.9, "shells_with_the_same_sign_of_a": "8 of 8", "same_strongest_shell": true, "mean_change_in_the_largest_principal_value_percent": 38}, "PBEsol": {"overlap_of_the_atoms'_spins": 0.75, "shells_with_the_same_sign_of_a": "8 of 8", "same_strongest_shell": true, "mean_change_in_the_largest_principal_value_percent": 58}}, "host_crystal": {"space_group": "Ia-3", "primitive_cell_Å": ["5.3045 5.3045 5.3045", "5.3045 -5.3045 -5.3045", "-5.3045 5.3045 -5.3045"], "supercell_matrix": [[-1, 1, 0], [0, -1, 1], [1, 2, 1]], "nearest_image_Å": 15}, "run_times": ["a rough start in PBEsol or PBEsol+U, an HSE06 relaxation, and the couplings in HSE06 and then in the three other methods, in VASP (158 atoms): 5,362 s on 32 vCPUs (Intel Xeon)."]}